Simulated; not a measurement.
{"formula": "Pt4B", "space_group": "I4_1/amd", "property": "optical response and colour of a metal", "method": {"name": "r²SCAN", "program": "dft", "known_error": "In our tests on 21 metals, its reflectance near 633 nm missed the measured one by 4 percentage points in the median, but by 19 to 28 in copper, TiN and AuAl₂, and in an earlier test by 38 in VN."}, "notes": ["The spectrum is that of independent particles, without local fields or spin–orbit coupling. The free electrons' damping isn't calculated, but taken as 0.1 eV. The transitions between bands are smeared by 0.1 eV, and their lifetimes, which would smooth peaks and dips, are left out.", "A reflectance is a flat surface's at normal incidence, and the colour is that of its mirror reflection in daylight. They and ε are means over polarisations. The film is free-standing and has that mean ε, and the sunlight is AM1.5G. The sphere is far smaller than the wavelength, and a value for a range is a mean over photon energy.", "The lowest plasmon is taken as the first energy at which ε₁ rises through zero with an ε₂ under 2, or under 5 if that zero is sharp."], "values": {"unscreened_plasma_energy_of_free_electrons_eV": 5.73, "least_unscreened_plasma_energy_over_polarisations_eV": 5.36, "polarisation_of_plasmon_and_onset": "along c", "lowest_plasmon_eV": null, "interband_onset_eV": null, "reflectance_percent": {"450 nm": 49, "550 nm": 55, "633 nm": 61, "650 nm": 62}, "permittivity_at_633_nm": {"ε1": -7.5, "ε2": 15}, "interband_ε2": {"0.5 eV": 103, "0.75 eV": 61, "1 eV": 33, "1.25 eV": 23, "1.5 eV": 20, "2 eV": 15, "3 eV": 11, "5 eV": 7.9}, "plasmonic_quality_−ε1/ε2_at_633_nm": 0.49, "colour_CIELAB": {"L*": 79, "a*": 3, "b*": 6, "C*": 7}, "sunlight_absorbed_by_an_opaque_piece_percent": 34, "daylight_through_a_10_nm_film_percent": 31, "width_of_hyperbolic_range_eV": 0.0, "absorption_of_a_small_sphere_in_water_um2_per_um3": {"400 to 700 nm": 20, "700 to 1350 nm": 4.4}, "mean_interband_ε2_from_800_to_2500_nm": 42}, "structure": {"origin_choice": 2, "cell": {"a": 7.164, "c": 5.54}, "sites": [["Pt", "16h", 0, 0.0171, 0.2477], ["B", "4a", 0, 0.75, 0.125]], "relaxed_in": "r²SCAN", "starting_structure": "a calculated one from the Alexandria database"}, "ground_state": {"method": "r²SCAN", "program": "dft", "energy_above_hull_meV_per_atom": 93, "magnetic_order": "none"}, "notes_on_the_results": {"notes": ["The free electrons' plasma energy is 5.73 eV (5.4 across c and 6.4 along c). The plasmon is given for light polarised along c, where the crystal conducts best. That polarisation's ε₁ first rises through zero at 4.44 eV, but with an ε₂ of 6.1 that is too damped to count as a plasmon. That polarisation has no plasmon up to 24 eV.", "For light polarised along c, the ε₂ of the transitions between bands is already over 1 at 0.3 eV, the lowest energy that is looked at, so no onset is given.", "At 633 nm, depending on the polarisation, it reflects 60% across c and 64% along c, a contrast of 4 points.", "The absorption of a small sphere of it in water has no strong, clear peak between 0.5 and 5 eV, but rises to 55 μm² per μm³ by 5 eV. The sphere's plasmon needs ε₁ near −3.5 and a small ε₂.", "From 4.45 eV to 5.87 eV, ε₁ is negative for one polarisation and positive for another, and that is the widest of several such stretches. But to count as hyperbolic it has to be larger in size than ε₂ in both, and no such range is 0.05 eV wide. Within that stretch it comes nearest at 5.16 eV, where ε is −2.0 + 7.8i across c and 2.0 + 6.0i along c.", "The remaining notes are on the crystal's structure and ground state.", "Another structure of this formula, one from our own calculations in space group Pmma, lies 77 meV per atom below the crystal."]}, "run_times": {"this_property": ["r²SCAN single point with independent-particle optics (10 atoms, 8×8×8 k-mesh, 162 bands, k·p interpolation between the k-points): 2.5 min on 4 vCPUs (Intel Xeon)."]}}